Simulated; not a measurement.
{"material": "P2₁/m MoTe₂(001) on P4₂/nmc Nb₄O₅(100)", "family": "joints between two conductors", "design": {"substrate": "Nb4O5", "film": "MoTe2 P2_1/m", "fit": 1}, "method": "One abrupt interface between two stoichiometric slabs in vacuum, at 0 K, with the film strained to the substrate. Indices are on the axes of each space group's standard setting. Each crystal was relaxed beforehand in r²SCAN+rVV10 in VASP. The learned potential PET-MAD ranked its faces and endings, and with D3 chose the arrangement, and but for magnetic metals and some other magnets set the film's thinning and inner displacements and each slab's far face, which DFT holds as they are. r²SCAN+rVV10 in our DFT code (PAW, 480 eV, dipole correction) relaxed up to 6 Å on each side of the interface, and the same atoms of each slab alone, for up to three pairs of endings. The values are those of the pair with the highest work of separation less the cost of its two cuts, which is the potential's less what the bare slabs gain in DFT.", "check_against_measurements": {"summary": "The works were compared with published values for 30 pairs. The 6 pairs of solid elements, whose values rest on estimated surface energies, were 0.27 J/m² off (root mean square), but the 24 of a metal on a carbide, nitride or boride, mostly measured as liquid drops and then raised by 28% (the median by which the solid metals' calculated surface energies exceed their liquids' measured surface tensions), were 1.3 J/m² too high on average, and their differences hardly beat predicting none (1.15 against 1.26 J/m²). The work functions of 41 faces, nearly all of elements, were 0.31 eV off, and 0.11 eV too low on average. Works between other compounds, and the distance, are unchecked. About a fifth of the library was added after this comparison: most of its magnets, ordered alloys and semimetals, every crystal of over 24 atoms, and those with Pr, Nd or a noble gas.", "properties": {"work of separation": {"bar": "missed, with an error in a change of 1.18 J/m², against a bar of 0.45 and 1.44 for predicting no change", "least_change_taken_as_resolved": "1.45 J/m²"}, "contact potential": {"bar": "missed, with an error in a change of 0.41 eV, against a bar of 0.30 and 0.82 for predicting no change", "least_change_taken_as_resolved": "0.45 eV"}}}, "warnings": ["Nothing tests how far the two crystals would react in time, or whether this interface could be grown. Other faces, endings or oxygen contents can give very different values."], "caution": "Some of these results are doubtful; see the notes after them.", "substrate": {"formula": "Nb4O5", "space_group": "P4_2/nmc", "lattice_lengths_A": [6.645, 6.645, 4.8], "face": "(100)", "cells_in_the_ending": 1, "outer_planes_before_relaxing": "Nb₂O, NbO₂ at 1.4 Å, NbO₂ at 1.9 Å", "on_the_relaxed_bare_face": "each element's outermost atom lies at a depth of 0.0 Å for O and 1.1 Å for Nb", "bare_work_function_eV": 4.24}, "film": {"formula": "MoTe2", "space_group": "P2_1/m", "lattice_lengths_A": [6.331, 3.497, 14.167], "face": "(001)", "cells_in_the_ending": 1, "outer_planes_before_relaxing": "Te, Te at 0.6 Å, Mo₂ at 2.1 Å", "on_the_relaxed_bare_face": "each element's outermost atom lies at a depth of 0.0 Å for Te and 1.9 Å for Mo", "note": "The lattice lengths are the unstrained crystal's, and the bare levels the strained film's.", "bare_work_function_eV": 4.76}, "fit": "4 cells of MoTe₂(001) on 3 of Nb₄O₅(100), with [100] along [010], in 95.7 Å² and 156 atoms; the film is strained by +5.0% and +2.9% in the plane and −5.0% along its normal", "values": {"work_of_separation_J_per_m2": 1.37, "shortest_distance_across_A": 2.68, "contact_potential_eV": 0.52}, "standard_errors": {"contact_potential_eV": 0.01, "shortest_distance_across_A": 0.01}, "definitions": {"work_of_separation_J_per_m2": "The energy to part the interface into two relaxed slabs, with the film still strained.", "shortest_distance_across_A": "The shortest distance between an atom of the substrate and one of the film.", "contact_potential_eV": "The film's work function less the substrate's, on the bare faces that join.", "standard_errors": "Rough allowances for tied endings, a field in a slab, charge in r²SCAN's bands or a semimetal's gap on the k-mesh. They aren't statistical, and leave out the method's own error."}, "search": ["the learned potential PET-MAD, with D3's dispersion, relaxed 48 placings of 6 pairs of endings, and has a work of separation of 1.58 J/m² for this one", "Nb₄O₅ ends, before relaxing and in one cell of its face, in Nb₂O, NbO₂ at 1.4 Å, NbO₂ at 1.9 Å", "MoTe₂ ends, before relaxing and in one cell of its face, in Te, Te at 0.6 Å, Mo₂ at 2.1 Å"], "other_endings": ["in the same DFT with MoTe₂ ending in another arrangement of the same planes, which ranks 0.01 J/m² behind: contact potential +0.50 eV and work of separation 1.37 J/m², with a bare work function of 4.74 eV for MoTe₂ and Te–Nb nearest across (its joined cell's furthest atom, of Nb, moved 0.63 Å; less sure, for a rearranged bare slab)", "in the same DFT with Nb₄O₅ ending in NbO₂, NbO₂ at 0.6 Å, Nb₂O at 2.0 Å and MoTe₂ ending in another arrangement of the same planes, which ranks 0.51 J/m² behind: contact potential +1.43 eV and work of separation 0.97 J/m², with a bare work function of 3.31 eV for Nb₄O₅, a bare work function of 4.74 eV for MoTe₂ and Te–O nearest across (its joined cell's furthest atom, of Mo, moved 0.45 Å)", "another pair of endings ties with the first, in this ranking or in the potential's alone, so its values could have come first"], "bonding": "shortest distance across 2.68 Å (Te–Nb, the film's atom first); contacts within 1.17 times their covalent radii and 0.7 Å of both atoms' shortest: Te–Nb 11.5 per nm² at 2.68–3.16 Å", "structure": {"cell_A": [[0.0, 6.645, 0.0], [-14.4, 0.0, 0.0], [0.0, 0.0, 38.4]], "symbols": "Nb O O O O Nb Nb Nb O Nb O O O O Nb Nb Nb O Nb O O O O Nb Nb Nb O Nb O O O O Nb Nb Nb O Nb O O O O Nb Nb Nb O Nb O O O O Nb Nb Nb O Nb O O O O Nb Nb Nb O Nb O O O O Nb Nb Nb O Nb O O O O Nb Nb Nb O Nb O O O O Nb Nb Nb O Nb O O O O Nb Nb Nb O Nb O O O O Nb Nb Nb O Te Te Mo Mo Te Te Te Te Mo Mo Te Te Te Te Mo Mo Te Te Te Te Mo Mo Te Te Te Te Mo Mo Te Te Te Te Mo Mo Te Te Te Te Mo Mo Te Te Te Te Mo Mo Te Te", "substrate_atoms": 108, "positions_from_the_learned_potential_A": [[-5.77, 3.32, 7.28], [-9.68, 1.56, 6.96], [-9.67, 5.09, 6.95], [-7.2, 1.93, 7.43], [-7.2, 4.71, 7.43], [-6.18, 0.0, 7.56], [-8.57, 5.3, 8.78], [-8.57, 1.34, 8.78], [-9.57, 3.32, 8.9], [-6.19, 0.0, 10.17], [-7.19, 1.88, 10.25], [-7.19, 4.76, 10.25], [-9.59, 1.43, 10.71], [-9.59, 5.21, 10.71], [-5.81, 3.32, 10.85], [-8.18, 4.68, 12.15], [-8.18, 1.96, 12.15], [-7.2, 0.0, 12.15], [-5.78, 3.32, 13.51], [-9.6, 1.42, 13.57], [-9.6, 5.23, 13.57], [-7.2, 1.88, 14.01], [-7.21, 4.74, 14.06], [-6.21, 6.63, 14.09], [-8.62, 5.29, 15.51], [-8.62, 1.37, 15.43], [-9.72, 3.36, 15.57], [-6.15, 0.01, 16.79], [-7.06, 1.98, 16.66], [-7.14, 4.77, 16.88], [-9.64, 1.5, 17.37], [-9.55, 5.24, 17.5], [-5.67, 3.36, 17.48], [-8.0, 4.66, 18.88], [-8.02, 1.78, 18.41], [-7.37, 6.63, 18.73], [-0.97, 3.32, 7.28], [-4.88, 1.56, 6.96], [-4.87, 5.09, 6.95], [-2.4, 1.93, 7.43], [-2.4, 4.71, 7.43], [-1.38, 0.0, 7.56], [-3.77, 5.3, 8.78], [-3.77, 1.34, 8.78], [-4.77, 3.32, 8.9], [-1.39, 0.0, 10.17], [-2.39, 1.88, 10.25], [-2.39, 4.76, 10.25], [-4.79, 1.43, 10.71], [-4.79, 5.21, 10.71], [-1.01, 3.32, 10.85], [-3.38, 4.68, 12.15], [-3.38, 1.96, 12.15], [-2.4, 0.0, 12.15], [-0.98, 3.32, 13.51], [-4.8, 1.42, 13.57], [-4.8, 5.23, 13.57], [-2.4, 1.89, 14.03], [-2.4, 4.74, 14.04], [-1.42, 6.64, 14.08], [-3.8, 5.29, 15.47], [-3.81, 1.36, 15.45], [-4.89, 3.36, 15.53], [-1.38, 0.02, 16.8], [-2.3, 1.94, 16.74], [-2.31, 4.76, 16.83], [-4.75, 1.47, 17.42], [-4.75, 5.24, 17.45], [-0.91, 3.32, 17.51], [-3.24, 4.73, 18.73], [-3.17, 1.99, 18.67], [-2.58, 0.04, 18.57], [-10.57, 3.32, 7.28], [-0.08, 1.56, 6.96], [-0.07, 5.09, 6.95], [-12.0, 1.93, 7.43], [-12.0, 4.71, 7.43], [-10.98, 0.0, 7.56], [-13.37, 5.3, 8.78], [-13.37, 1.34, 8.78], [-14.37, 3.32, 8.9], [-10.99, 0.0, 10.17], [-11.99, 1.88, 10.25], [-11.99, 4.76, 10.25], [-14.39, 1.43, 10.71], [-14.39, 5.21, 10.71], [-10.61, 3.32, 10.85], [-12.98, 4.68, 12.15], [-12.98, 1.96, 12.15], [-12.0, 0.0, 12.15], [-10.58, 3.32, 13.51], [0.0, 1.42, 13.57], [0.0, 5.23, 13.57], [-12.0, 1.89, 14.03], [-12.0, 4.74, 14.04], [-11.02, 6.64, 14.08], [-13.41, 5.28, 15.47], [-13.42, 1.36, 15.45], [-0.1, 3.35, 15.55], [-10.99, 0.01, 16.8], [-11.94, 1.94, 16.79], [-11.92, 4.76, 16.8], [-14.37, 1.42, 17.38], [-14.36, 5.22, 17.46], [-10.57, 3.38, 17.54], [-12.87, 4.78, 18.74], [-12.85, 1.98, 18.68], [-12.14, 0.01, 18.65], [-7.97, 4.97, 31.45], [-9.77, 1.68, 30.87], [-9.77, 4.26, 29.55], [-7.97, 0.06, 29.39], [-7.97, 2.64, 28.12], [-9.77, 6.01, 27.5], [-9.84, 3.25, 24.88], [-8.02, 6.63, 24.38], [-8.21, 4.14, 22.97], [-9.54, 1.57, 22.79], [-9.69, 5.72, 21.26], [-7.88, 2.51, 20.96], [-11.57, 4.97, 31.45], [-13.37, 1.68, 30.87], [-13.37, 4.26, 29.55], [-11.57, 0.06, 29.39], [-11.57, 2.64, 28.12], [-13.37, 6.01, 27.5], [-13.36, 3.29, 24.53], [-11.58, 0.09, 24.05], [-11.32, 4.13, 22.84], [-13.57, 1.53, 22.52], [-13.4, 5.54, 21.48], [-11.39, 2.34, 20.94], [-0.77, 4.97, 31.45], [-2.57, 1.68, 30.87], [-2.57, 4.26, 29.55], [-0.77, 0.06, 29.39], [-0.77, 2.64, 28.12], [-2.57, 6.01, 27.5], [-2.52, 3.15, 24.81], [-0.74, 6.59, 24.16], [-0.96, 3.96, 22.79], [-2.32, 1.54, 22.65], [-2.57, 5.64, 21.4], [-0.8, 2.54, 20.46], [-4.37, 4.97, 31.45], [-6.17, 1.68, 30.87], [-6.17, 4.26, 29.55], [-4.37, 0.06, 29.39], [-4.37, 2.64, 28.12], [-6.17, 6.01, 27.5], [-6.17, 3.4, 24.74], [-4.29, 0.05, 24.12], [-4.17, 4.04, 22.93], [-6.38, 1.54, 22.87], [-6.19, 5.55, 21.56], [-4.46, 2.2, 21.07]], "relaxed_positions_A": [[-5.77, 3.32, 7.28], [-9.68, 1.56, 6.96], [-9.67, 5.09, 6.95], [-7.2, 1.93, 7.43], [-7.2, 4.71, 7.43], [-6.18, 0.0, 7.56], [-8.57, 5.3, 8.78], [-8.57, 1.34, 8.78], [-9.57, 3.32, 8.9], [-6.19, 0.0, 10.17], [-7.19, 1.88, 10.25], [-7.19, 4.76, 10.25], [-9.59, 1.43, 10.71], [-9.59, 5.21, 10.71], [-5.81, 3.32, 10.85], [-8.18, 4.68, 12.15], [-8.18, 1.96, 12.15], [-7.2, 0.0, 12.15], [-5.78, 3.32, 13.51], [-9.6, 1.42, 13.57], [-9.6, 5.23, 13.57], [-7.19, 1.87, 14.02], [-7.21, 4.74, 14.07], [-6.21, 6.62, 14.1], [-8.59, 5.29, 15.53], [-8.59, 1.39, 15.43], [-9.65, 3.36, 15.57], [-6.09, -0.02, 16.81], [-7.02, 1.99, 16.64], [-7.12, 4.74, 16.91], [-9.66, 1.5, 17.42], [-9.5, 5.26, 17.53], [-5.64, 3.36, 17.48], [-7.88, 4.63, 18.92], [-7.97, 1.61, 18.32], [-7.13, 6.6, 18.76], [-0.97, 3.32, 7.28], [-4.88, 1.56, 6.96], [-4.87, 5.09, 6.95], [-2.4, 1.93, 7.43], [-2.4, 4.71, 7.43], [-1.38, 0.0, 7.56], [-3.77, 5.3, 8.78], [-3.77, 1.34, 8.78], [-4.77, 3.32, 8.9], [-1.39, 0.0, 10.17], [-2.39, 1.88, 10.25], [-2.39, 4.76, 10.25], [-4.79, 1.43, 10.71], [-4.79, 5.21, 10.71], [-1.01, 3.32, 10.85], [-3.38, 4.68, 12.15], [-3.38, 1.96, 12.15], [-2.4, 0.0, 12.15], [-0.98, 3.32, 13.51], [-4.8, 1.42, 13.57], [-4.8, 5.23, 13.57], [-2.4, 1.89, 14.04], [-2.4, 4.75, 14.05], [-1.41, 6.64, 14.09], [-3.77, 5.31, 15.48], [-3.8, 1.37, 15.46], [-4.84, 3.37, 15.55], [-1.33, 0.01, 16.81], [-2.3, 1.94, 16.73], [-2.3, 4.77, 16.84], [-4.73, 1.45, 17.47], [-4.7, 5.24, 17.47], [-0.91, 3.32, 17.5], [-3.18, 4.74, 18.75], [-3.07, 1.97, 18.67], [-2.42, 0.03, 18.61], [-10.57, 3.32, 7.28], [-0.08, 1.56, 6.96], [-0.07, 5.09, 6.95], [-12.0, 1.93, 7.43], [-12.0, 4.71, 7.43], [-10.98, 0.0, 7.56], [-13.37, 5.3, 8.78], [-13.37, 1.34, 8.78], [-14.37, 3.32, 8.9], [-10.99, 0.0, 10.17], [-11.99, 1.88, 10.25], [-11.99, 4.76, 10.25], [-14.39, 1.43, 10.71], [-14.39, 5.21, 10.71], [-10.61, 3.32, 10.85], [-12.98, 4.68, 12.15], [-12.98, 1.96, 12.15], [-12.0, 0.0, 12.15], [-10.58, 3.32, 13.51], [0.0, 1.42, 13.57], [0.0, 5.23, 13.57], [-11.99, 1.89, 14.04], [-12.0, 4.75, 14.05], [-11.01, 6.64, 14.09], [-13.41, 5.28, 15.47], [-13.41, 1.36, 15.46], [-0.05, 3.34, 15.54], [-10.97, -0.01, 16.82], [-11.94, 1.93, 16.79], [-11.92, 4.75, 16.79], [-14.35, 1.41, 17.4], [-14.33, 5.24, 17.45], [-10.58, 3.4, 17.54], [-12.83, 4.75, 18.75], [-12.82, 1.94, 18.68], [-12.05, -0.01, 18.66], [-7.96, 4.92, 31.44], [-9.76, 1.62, 30.87], [-9.76, 4.2, 29.54], [-7.96, 0.0, 29.38], [-7.96, 2.58, 28.11], [-9.76, 5.95, 27.49], [-9.8, 3.27, 24.83], [-7.98, 6.59, 24.34], [-7.98, 4.03, 23.0], [-9.56, 1.55, 22.77], [-9.64, 5.66, 21.33], [-7.95, 2.43, 20.88], [-11.56, 4.92, 31.44], [-13.36, 1.62, 30.87], [-13.36, 4.2, 29.54], [-11.56, 0.0, 29.38], [-11.56, 2.58, 28.11], [-13.36, 5.95, 27.49], [-13.36, 3.24, 24.6], [-11.58, 0.09, 24.05], [-11.42, 4.11, 22.84], [-13.56, 1.53, 22.53], [-13.41, 5.58, 21.39], [-11.4, 2.36, 20.91], [-0.76, 4.92, 31.44], [-2.56, 1.62, 30.87], [-2.56, 4.2, 29.54], [-0.76, 0.0, 29.38], [-0.76, 2.58, 28.11], [-2.56, 5.95, 27.49], [-2.55, 3.19, 24.7], [-0.76, 6.58, 24.14], [-0.82, 3.92, 22.76], [-2.34, 1.53, 22.58], [-2.6, 5.55, 21.43], [-0.76, 2.52, 20.43], [-4.36, 4.92, 31.44], [-6.16, 1.62, 30.87], [-6.16, 4.2, 29.54], [-4.36, 0.0, 29.38], [-4.36, 2.58, 28.11], [-6.16, 5.95, 27.49], [-6.17, 3.24, 24.84], [-4.34, 0.05, 24.09], [-4.43, 4.02, 22.92], [-6.39, 1.52, 22.79], [-6.23, 5.54, 21.41], [-4.48, 2.23, 21.01]], "largest_force_eV_per_A": 0.062}, "notes_on_the_results": {"warnings": ["MoTe₂ has few states at its Fermi level, which its faces, strain or doping can therefore move, and it's calculated without spin–orbit coupling.", "Alone, the slab of Nb₄O₅ has rearranged, moving an atom of O by 1.3 Å. Its bare levels are that slab's, and the work is measured against it."]}, "run_times": ["structure search with the learned potential PET-MAD and D3 (156 atoms): 379 s on 16 vCPUs (AMD EPYC).", "r²SCAN+rVV10 relaxation of a slab in our DFT code, 7 runs (48 to 156 atoms): 139 to 2,511 s each on 16 vCPUs (AMD EPYC).", "r²SCAN+rVV10 single point of a slab in our DFT code, 5 runs (108 to 156 atoms): 147 to 482 s each on 60 vCPUs (AMD EPYC, Intel Xeon).", "r²SCAN+rVV10 single point of a slab in our DFT code, 2 runs (48 atoms): 86 to 123 s each on 16 vCPUs (AMD EPYC, Intel Xeon)."]}